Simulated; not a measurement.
{"formula": "VO2", "space_group": "P-1", "property": "magnetic ordering temperature, exchange couplings and magnons", "method": {"name": "r²SCAN+U (U = 1 eV on V) fit to collinear orders' energies, with a classical Monte Carlo", "program": "The DFT code and UppASD 6.0.2", "known_error": "On oxides and fluorides with a U it was mostly too low, and came within a quarter of the measured ordering temperature for 7 of 9 in our first test but only 1 of 11 in a second, where it gave 0.1 to 2 times the measured one, and it was far too high for a ferromagnetic iodide."}, "notes": ["The couplings are from the energies of collinear orders, with the relaxed crystal held. 26 runs were made, in cells of up to 30 atoms. The k-meshes have 54 to 120 points.", "The Curie–Weiss temperature is much rougher than an ordering temperature, and can have the wrong sign where couplings compete.", "A coupling's neighbours are the number of such pairs that an atom of its first site has, on average.", "With the same couplings, quantum spins S would have mean-field and Curie–Weiss temperatures (S + 1)/S times as large as these classical ones.", "With a U the couplings and magnons may still be too strong. Classical spins order too low, which can hide that in the temperature.", "An element's sites are numbered as they come in the structure.", "The remaining notes are on the crystal's structure and ground state.", "r²SCAN+U can choose the wrong magnetic order, or give one to a crystal that really has none.", "A U can give moments to a compound with one d electron that really has none, as it does the metal SrVO₃, and VO₂, whose ions really pair."], "caution": "Some of these results are doubtful; see the notes after them.", "structure": {"cell": {"a": 5.208, "b": 5.362, "c": 7.161, "alpha": 81.48, "beta": 69.97, "gamma": 63.04}, "sites": [["V", "1a", 0, 0, 0], ["V", "2i", 0.2098, 0.5049, 0.6192], ["V", "2i", 0.4094, 0.0164, 0.2268], ["O", "2i", 0.0603, 0.7401, 0.8109], ["O", "2i", 0.1911, 0.1804, 0.777], ["O", "2i", 0.2229, 0.2995, 0.3925], ["O", "2i", 0.3792, 0.7168, 0.4096], ["O", "2i", 0.3921, 0.8261, 0.0184]], "relaxed_in": "r²SCAN+U (U = 1 eV on V)", "starting_structure": "a calculated one from the Alexandria database"}, "values": {"curie_temperature_K": 107, "mean_field_temperature_K": 161, "curie_weiss_temperature_K": 161, "model_keeps_the_order": true, "magnon_bandwidth_meV": 149, "spin_wave_stiffness_meV_Å2": 123, "exchange_stiffness_pJ_per_m": 1.5, "mean_spins_with_what_they_induce_μB": {"V1": 1.0, "V2": 1.0, "V3": 1.0}, "chief_couplings": [{"pair": "V2–V2", "distance_Å": 2.9, "neighbours": 1, "J_meV": 9.7}, {"pair": "V1–V3", "distance_Å": 2.91, "neighbours": 2, "J_meV": 5.1}, {"pair": "V1–V3", "distance_Å": 3.13, "neighbours": 2, "J_meV": 4.5}, {"pair": "V2–V3", "distance_Å": 2.92, "neighbours": 1, "J_meV": 11.5}, {"pair": "V2–V3", "distance_Å": 3.02, "neighbours": 1, "J_meV": 6.8}, {"pair": "V2–V3", "distance_Å": 3.68, "neighbours": 1, "J_meV": 2.6}, {"pair": "V2–V3", "distance_Å": 3.85, "neighbours": 1, "J_meV": 1.4}, {"pair": "V2–V3", "distance_Å": 4.32, "neighbours": 1, "J_meV": 1.3}, {"pair": "V3–V3", "distance_Å": 3.06, "neighbours": 1, "J_meV": 4.2}, {"pair": "V1–V2", "distance_Å": 3.63, "neighbours": 2, "J_meV": 11.9}]}, "measured": ["Measured on V2O4 (rutile, P42/mnm): Curie-Weiss temperature -720 K (magnetic susceptibility).", "Measured on VO2 (P42/mnm): Curie-Weiss temperature -629 K (fit above the metal-insulator transition)."], "ground_state": {"method": "r²SCAN+U", "program": "dft", "energy_above_hull_meV_per_atom": 51, "magnetic_order": "ferromagnetic"}, "notes_on_the_results": {"notes": ["They are fitted to E = −Σ J e·e over pairs of unit vectors, so a positive J favours parallel spins. There are 16 couplings, out to 4.9 Å, which take in those of longer bonds. Of the couplings, 6 are too small to tell from none, and taken as none. The fit misses the energies by 0.95 meV per spin, where those energies span 36 meV per spin. So large a misfit could hide weak couplings that matter, so the results are rough.", "All of one atom's couplings add up to: V1 +43.0, V2 +45.1, V3 +37.2 meV.", "In the model this order is stable against every small turn, so no spiral, canting or other order lies lower.", "The magnons are from linear spin-wave theory without anisotropy. Their stiffness is the geometric mean of three principal values that run from 86 to 200 meV Å².", "The remaining notes are on the crystal's structure and ground state.", "The crystal lies 51 meV per atom above another structure of this formula, one from our own calculations in space group P2_1/c.", "Another structure of this formula, a measured one (COD 3000344) in space group P2_1/c, lies 42 meV per atom below the crystal."]}, "run_times": {"this_property": ["r²SCAN+U single point, 26 runs (spin-polarised): from 15 s (30 atoms, 60 k-points) to 31 s (30 atoms, 54 k-points) on 16 vCPUs (AMD EPYC), summing to 9.3 min.", "UppASD, classical Heisenberg Monte Carlo temperature scan with the model's ground state and spin waves (5 spins and 18 couplings per cell, supercells of some thousands of spins): 14 s on 16 vCPUs (Intel Xeon).", "Together these used 2.5 vCPU-hours."]}}